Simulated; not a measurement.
{"series": "A film of wurtzite Al₀.₆₇Sc₀.₃₃N (0001), 8 cation planes thick, at the polar bulk's lattice, between Ru(0001) electrodes", "what_changes": "the amount of N at the top face", "about": "These values are gathered from the members' own records, and the series may have further members that aren't given here. A pair of members is compared in the methods that have both. The methods disagree on it if two put it in opposite orders, each by more than any stated margin, and it's otherwise too close to tell if one is within that margin. Signs are counted likewise. A percentage is null where the mean size is within the margin. Agreement between methods doesn't show that they're right.", "quantities": [{"quantity": "the electron barrier at the top electrode, with the polarisation pointing towards it, with HSE06's band edges, in eV", "methods_and_checks": ["Each is a shorted, periodic stack at 0 K, relaxed in r²SCAN+rVV10 in VASP from one domain, with interfaces that the learned potential PET-MAD proposed. The other methods are single points on that structure. The electrodes are strained onto the film, by amounts and in cells that can differ between members. An alloy is one ordered arrangement. A stack with an electrode of pure Fe, Co or Ni has collinear spin, and any other has no spin, even if it's magnetic. A barrier is the distance from the Fermi level to the film's band edge, extrapolated to its outermost cations along the straight line of the electrostatic potential at its middle's atoms, whose slope is the field. In a polar (001) fluorite that line is fitted with a tail from each face, which falls to 31% a plane, so its field is the one that the middle would have without the faces' distortions. The values with HSE06's edges are r²SCAN+rVV10's, moved by HSE06's shift of the edge in the film's bulk, so for one bulk their changes are r²SCAN+rVV10's own. These ideal interfaces miss our marks against measured ones, which are rough, oxidised and full of defects. Our 52 barriers with HSE06's edges are a mean of 0.6 eV (28%) off, counting three that we couldn't calculate as wholly wrong, and their changes between electrodes 0.47 eV (94%), with 71% of signs right. In GaN the Fermi level always came out too near the valence band, by up to 1.2 eV. In our own tests, HSE06 in the whole stack differed from its edges alone by a mean of 0.15 eV, and by up to 0.7 (25%). An electrode twice as thick moved two stacks' barriers by up to 0.07 eV (3%), and Quantum ESPRESSO matched VASP's PBEsol barriers to a mean of 0.01 eV (under 1%). Faces of nearly the same energy can have very different barriers, and the search can miss a lower one. Between HfO₂, Hf₀.₅Zr₀.₅O₂ and ZrO₂ on one electrode, beyond the usual shift between those films, 30% of the barriers differed by over 0.25 eV (14% of their mean), and the worst by 2.5 eV, which can reverse the change on switching. So such a difference may come from the face that was found, and not from the film or electrode."], "members": [{"member": "1/3 N removed for each outermost cation", "HSE06's edges on r²SCAN+rVV10's line-up": 1.18}, {"member": "no change", "HSE06's edges on r²SCAN+rVV10's line-up": 2.08}, {"member": "1/3 N added for each outermost cation", "HSE06's edges on r²SCAN+rVV10's line-up": 2.23}, {"member": "2/3 N added for each outermost cation", "HSE06's edges on r²SCAN+rVV10's line-up": 2.44}, {"member": "1 N added for each outermost cation", "HSE06's edges on r²SCAN+rVV10's line-up": 2.31}]}, {"quantity": "the electron barrier at the top electrode, with the polarisation pointing towards it, in eV", "methods_and_checks": ["Each is a shorted, periodic stack at 0 K, relaxed in r²SCAN+rVV10 in VASP from one domain, with interfaces that the learned potential PET-MAD proposed. The other methods are single points on that structure. The electrodes are strained onto the film, by amounts and in cells that can differ between members. An alloy is one ordered arrangement. A stack with an electrode of pure Fe, Co or Ni has collinear spin, and any other has no spin, even if it's magnetic. A barrier is the distance from the Fermi level to the film's band edge, extrapolated to its outermost cations along the straight line of the electrostatic potential at its middle's atoms, whose slope is the field. In a polar (001) fluorite that line is fitted with a tail from each face, which falls to 31% a plane, so its field is the one that the middle would have without the faces' distortions. These ideal interfaces miss our marks against measured ones, which are rough, oxidised and full of defects. Our 52 barriers with HSE06's edges are a mean of 0.6 eV (28%) off, counting three that we couldn't calculate as wholly wrong, and their changes between electrodes 0.47 eV (94%), with 71% of signs right. In GaN the Fermi level always came out too near the valence band, by up to 1.2 eV. In our own tests, HSE06 in the whole stack differed from its edges alone by a mean of 0.15 eV, and by up to 0.7 (25%). An electrode twice as thick moved two stacks' barriers by up to 0.07 eV (3%), and Quantum ESPRESSO matched VASP's PBEsol barriers to a mean of 0.01 eV (under 1%). Faces of nearly the same energy can have very different barriers, and the search can miss a lower one. Between HfO₂, Hf₀.₅Zr₀.₅O₂ and ZrO₂ on one electrode, beyond the usual shift between those films, 30% of the barriers differed by over 0.25 eV (14% of their mean), and the worst by 2.5 eV, which can reverse the change on switching. So such a difference may come from the face that was found, and not from the film or electrode."], "members": [{"member": "1/3 N removed for each outermost cation", "r²SCAN+rVV10": 0.84, "PBEsol": 0.61, "LDA": 0.55, "RPBE": 0.71, "TASK": 1.14}, {"member": "no change", "r²SCAN+rVV10": 1.74, "PBEsol": 1.46, "LDA": 1.41, "RPBE": 1.56, "TASK": 2.14}, {"member": "1/3 N added for each outermost cation", "r²SCAN+rVV10": 1.9, "PBEsol": 1.6, "LDA": 1.55, "RPBE": 1.7, "TASK": 2.31}, {"member": "2/3 N added for each outermost cation", "r²SCAN+rVV10": 2.1, "PBEsol": 1.79, "LDA": 1.74, "RPBE": 1.89, "TASK": 2.55}, {"member": "1 N added for each outermost cation", "r²SCAN+rVV10": 1.97, "PBEsol": 1.65, "LDA": 1.62, "RPBE": 1.75, "TASK": 2.43}], "agreement": {"margin": 0.05, "all methods": {"on_each_member's_sign": {"agree": 5, "disagree": 0}, "on_each_pair's_order": {"agree": 9, "disagree": 0, "too_close_to_tell": 1}}, "PBEsol against r²SCAN+rVV10": {"on_each_member's_sign": {"agree": 5, "disagree": 0}, "on_each_pair's_order": {"agree": 9, "disagree": 0, "too_close_to_tell": 1}, "mean_difference": -0.288, "mean_absolute_difference_as_percent_of_the_mean_size": 16.8, "mean_absolute_difference_in_changes_between_members_as_percent_of_their_mean_size": 7.6}, "LDA against r²SCAN+rVV10": {"on_each_member's_sign": {"agree": 5, "disagree": 0}, "on_each_pair's_order": {"agree": 10, "disagree": 0}, "mean_difference": -0.336, "mean_absolute_difference_as_percent_of_the_mean_size": 19.6, "mean_absolute_difference_in_changes_between_members_as_percent_of_their_mean_size": 5.8}, "RPBE against r²SCAN+rVV10": {"on_each_member's_sign": {"agree": 5, "disagree": 0}, "on_each_pair's_order": {"agree": 9, "disagree": 0, "too_close_to_tell": 1}, "mean_difference": -0.188, "mean_absolute_difference_as_percent_of_the_mean_size": 11.0, "mean_absolute_difference_in_changes_between_members_as_percent_of_their_mean_size": 7.6}, "TASK against r²SCAN+rVV10": {"on_each_member's_sign": {"agree": 5, "disagree": 0}, "on_each_pair's_order": {"agree": 10, "disagree": 0}, "mean_difference": 0.404, "mean_absolute_difference_as_percent_of_the_mean_size": 23.6, "mean_absolute_difference_in_changes_between_members_as_percent_of_their_mean_size": 13.5}}}, {"quantity": "the electron barrier at the top electrode, with the polarisation pointing away from it, with HSE06's band edges, in eV", "methods_and_checks": ["Each is a shorted, periodic stack at 0 K, relaxed in r²SCAN+rVV10 in VASP from one domain, with interfaces that the learned potential PET-MAD proposed. The other methods are single points on that structure. The electrodes are strained onto the film, by amounts and in cells that can differ between members. An alloy is one ordered arrangement. A stack with an electrode of pure Fe, Co or Ni has collinear spin, and any other has no spin, even if it's magnetic. A barrier is the distance from the Fermi level to the film's band edge, extrapolated to its outermost cations along the straight line of the electrostatic potential at its middle's atoms, whose slope is the field. In a polar (001) fluorite that line is fitted with a tail from each face, which falls to 31% a plane, so its field is the one that the middle would have without the faces' distortions. The values with HSE06's edges are r²SCAN+rVV10's, moved by HSE06's shift of the edge in the film's bulk, so for one bulk their changes are r²SCAN+rVV10's own. These ideal interfaces miss our marks against measured ones, which are rough, oxidised and full of defects. Our 52 barriers with HSE06's edges are a mean of 0.6 eV (28%) off, counting three that we couldn't calculate as wholly wrong, and their changes between electrodes 0.47 eV (94%), with 71% of signs right. In GaN the Fermi level always came out too near the valence band, by up to 1.2 eV. In our own tests, HSE06 in the whole stack differed from its edges alone by a mean of 0.15 eV, and by up to 0.7 (25%). An electrode twice as thick moved two stacks' barriers by up to 0.07 eV (3%), and Quantum ESPRESSO matched VASP's PBEsol barriers to a mean of 0.01 eV (under 1%). Faces of nearly the same energy can have very different barriers, and the search can miss a lower one. Between HfO₂, Hf₀.₅Zr₀.₅O₂ and ZrO₂ on one electrode, beyond the usual shift between those films, 30% of the barriers differed by over 0.25 eV (14% of their mean), and the worst by 2.5 eV, which can reverse the change on switching. So such a difference may come from the face that was found, and not from the film or electrode."], "members": [{"member": "1/3 N removed for each outermost cation", "HSE06's edges on r²SCAN+rVV10's line-up": 1.66}, {"member": "no change", "HSE06's edges on r²SCAN+rVV10's line-up": 1.79}, {"member": "1/3 N added for each outermost cation", "HSE06's edges on r²SCAN+rVV10's line-up": 2.34}, {"member": "2/3 N added for each outermost cation", "HSE06's edges on r²SCAN+rVV10's line-up": 2.76}, {"member": "1 N added for each outermost cation", "HSE06's edges on r²SCAN+rVV10's line-up": 2.82}]}, {"quantity": "the electron barrier at the top electrode, with the polarisation pointing away from it, in eV", "methods_and_checks": ["Each is a shorted, periodic stack at 0 K, relaxed in r²SCAN+rVV10 in VASP from one domain, with interfaces that the learned potential PET-MAD proposed. The other methods are single points on that structure. The electrodes are strained onto the film, by amounts and in cells that can differ between members. An alloy is one ordered arrangement. A stack with an electrode of pure Fe, Co or Ni has collinear spin, and any other has no spin, even if it's magnetic. A barrier is the distance from the Fermi level to the film's band edge, extrapolated to its outermost cations along the straight line of the electrostatic potential at its middle's atoms, whose slope is the field. In a polar (001) fluorite that line is fitted with a tail from each face, which falls to 31% a plane, so its field is the one that the middle would have without the faces' distortions. These ideal interfaces miss our marks against measured ones, which are rough, oxidised and full of defects. Our 52 barriers with HSE06's edges are a mean of 0.6 eV (28%) off, counting three that we couldn't calculate as wholly wrong, and their changes between electrodes 0.47 eV (94%), with 71% of signs right. In GaN the Fermi level always came out too near the valence band, by up to 1.2 eV. In our own tests, HSE06 in the whole stack differed from its edges alone by a mean of 0.15 eV, and by up to 0.7 (25%). An electrode twice as thick moved two stacks' barriers by up to 0.07 eV (3%), and Quantum ESPRESSO matched VASP's PBEsol barriers to a mean of 0.01 eV (under 1%). Faces of nearly the same energy can have very different barriers, and the search can miss a lower one. Between HfO₂, Hf₀.₅Zr₀.₅O₂ and ZrO₂ on one electrode, beyond the usual shift between those films, 30% of the barriers differed by over 0.25 eV (14% of their mean), and the worst by 2.5 eV, which can reverse the change on switching. So such a difference may come from the face that was found, and not from the film or electrode."], "members": [{"member": "1/3 N removed for each outermost cation", "r²SCAN+rVV10": 1.33, "PBEsol": 1.05, "LDA": 1.01, "RPBE": 1.16, "TASK": 1.67}, {"member": "no change", "r²SCAN+rVV10": 1.45, "PBEsol": 1.16, "LDA": 1.12, "RPBE": 1.27, "TASK": 1.85}, {"member": "1/3 N added for each outermost cation", "PBEsol": 1.64, "LDA": 1.61, "RPBE": 1.77, "TASK": 2.48}, {"member": "2/3 N added for each outermost cation", "r²SCAN+rVV10": 2.42, "PBEsol": 2.03, "LDA": 1.99, "RPBE": 2.16, "TASK": 2.94}, {"member": "1 N added for each outermost cation", "r²SCAN+rVV10": 2.48, "PBEsol": 2.07, "LDA": 2.03, "RPBE": 2.21, "TASK": 3.04}]}, {"quantity": "the upward polarisation in the film's middle, as a share of the bulk's at the same strain, after relaxing from the upward state", "methods_and_checks": ["Each is a shorted, periodic stack at 0 K, relaxed in r²SCAN+rVV10 in VASP from one domain, with interfaces that the learned potential PET-MAD proposed. The other methods are single points on that structure. The electrodes are strained onto the film, by amounts and in cells that can differ between members. An alloy is one ordered arrangement. A stack with an electrode of pure Fe, Co or Ni has collinear spin, and any other has no spin, even if it's magnetic. The barriers' changes on switching also miss our mark. Eight are a mean of 0.7 eV (130%) from measured ones, which is worse than guessing no change. SrRuO₃'s screening length on BaTiO₃ is 2.1 and 3.4 times two measured ones. An electrode twice as thick moved two stacks' changes by 0.05 eV (14 and 10%). Faces of nearly the same energy can have very different barriers, and the search can miss a lower one. Between HfO₂, Hf₀.₅Zr₀.₅O₂ and ZrO₂ on one electrode, beyond the usual shift between those films, 30% of the barriers differed by over 0.25 eV (14% of their mean), and the worst by 2.5 eV, which can reverse the change on switching. So such a difference may come from the face that was found, and not from the film or electrode."], "members": [{"member": "1/3 N removed for each outermost cation", "r²SCAN+rVV10": 0.98}, {"member": "no change", "r²SCAN+rVV10": 1.02}, {"member": "1/3 N added for each outermost cation", "r²SCAN+rVV10": 1.02}, {"member": "2/3 N added for each outermost cation", "r²SCAN+rVV10": 1.03}, {"member": "1 N added for each outermost cation", "r²SCAN+rVV10": 1.03}]}, {"quantity": "the downward polarisation in the film's middle, as a share of the bulk's at the same strain, after relaxing from the downward state", "methods_and_checks": ["Each is a shorted, periodic stack at 0 K, relaxed in r²SCAN+rVV10 in VASP from one domain, with interfaces that the learned potential PET-MAD proposed. The other methods are single points on that structure. The electrodes are strained onto the film, by amounts and in cells that can differ between members. An alloy is one ordered arrangement. A stack with an electrode of pure Fe, Co or Ni has collinear spin, and any other has no spin, even if it's magnetic. The barriers' changes on switching also miss our mark. Eight are a mean of 0.7 eV (130%) from measured ones, which is worse than guessing no change. SrRuO₃'s screening length on BaTiO₃ is 2.1 and 3.4 times two measured ones. An electrode twice as thick moved two stacks' changes by 0.05 eV (14 and 10%). Faces of nearly the same energy can have very different barriers, and the search can miss a lower one. Between HfO₂, Hf₀.₅Zr₀.₅O₂ and ZrO₂ on one electrode, beyond the usual shift between those films, 30% of the barriers differed by over 0.25 eV (14% of their mean), and the worst by 2.5 eV, which can reverse the change on switching. So such a difference may come from the face that was found, and not from the film or electrode."], "members": [{"member": "1/3 N removed for each outermost cation", "r²SCAN+rVV10": 1.03}, {"member": "1/3 N added for each outermost cation", "r²SCAN+rVV10": 0.99}, {"member": "2/3 N added for each outermost cation", "r²SCAN+rVV10": 0.96}, {"member": "1 N added for each outermost cation", "r²SCAN+rVV10": 0.95}]}, {"quantity": "the top electrode's electron barrier with the polarisation pointing away from it, less that with it pointing towards it, in eV", "methods_and_checks": ["Each is a shorted, periodic stack at 0 K, relaxed in r²SCAN+rVV10 in VASP from one domain, with interfaces that the learned potential PET-MAD proposed. The other methods are single points on that structure. The electrodes are strained onto the film, by amounts and in cells that can differ between members. An alloy is one ordered arrangement. A stack with an electrode of pure Fe, Co or Ni has collinear spin, and any other has no spin, even if it's magnetic. A barrier is the distance from the Fermi level to the film's band edge, extrapolated to its outermost cations along the straight line of the electrostatic potential at its middle's atoms, whose slope is the field. In a polar (001) fluorite that line is fitted with a tail from each face, which falls to 31% a plane, so its field is the one that the middle would have without the faces' distortions. A cubic electrode on a perovskite starts from one registry in both polarities, and otherwise each polarity has its own lowest interfaces. A change in their bonding can outweigh the imperfect screening, and reverse the sign. The barriers' changes on switching also miss our mark. Eight are a mean of 0.7 eV (130%) from measured ones, which is worse than guessing no change. SrRuO₃'s screening length on BaTiO₃ is 2.1 and 3.4 times two measured ones. An electrode twice as thick moved two stacks' changes by 0.05 eV (14 and 10%). Faces of nearly the same energy can have very different barriers, and the search can miss a lower one. Between HfO₂, Hf₀.₅Zr₀.₅O₂ and ZrO₂ on one electrode, beyond the usual shift between those films, 30% of the barriers differed by over 0.25 eV (14% of their mean), and the worst by 2.5 eV, which can reverse the change on switching. So such a difference may come from the face that was found, and not from the film or electrode."], "members": [{"member": "1/3 N removed for each outermost cation", "r²SCAN+rVV10": 0.48, "PBEsol": 0.44, "LDA": 0.46, "RPBE": 0.45, "TASK": 0.53}, {"member": "no change", "r²SCAN+rVV10": -0.29, "PBEsol": -0.3, "LDA": -0.29, "RPBE": -0.29, "TASK": -0.3}, {"member": "1/3 N added for each outermost cation", "r²SCAN+rVV10": 0.11, "PBEsol": 0.04, "LDA": 0.06, "RPBE": 0.07, "TASK": 0.17}, {"member": "2/3 N added for each outermost cation"}, {"member": "1 N added for each outermost cation", "r²SCAN+rVV10": 0.51, "PBEsol": 0.41, "LDA": 0.41, "RPBE": 0.46, "TASK": 0.61}]}, {"quantity": "the top electrode's effective screening length, in Å", "methods_and_checks": ["Each is a shorted, periodic stack at 0 K, relaxed in r²SCAN+rVV10 in VASP from one domain, with interfaces that the learned potential PET-MAD proposed. The other methods are single points on that structure. The electrodes are strained onto the film, by amounts and in cells that can differ between members. An alloy is one ordered arrangement. A stack with an electrode of pure Fe, Co or Ni has collinear spin, and any other has no spin, even if it's magnetic. A barrier is the distance from the Fermi level to the film's band edge, extrapolated to its outermost cations along the straight line of the electrostatic potential at its middle's atoms, whose slope is the field. In a polar (001) fluorite that line is fitted with a tail from each face, which falls to 31% a plane, so its field is the one that the middle would have without the faces' distortions. The effective screening length is ε₀ times the barrier's change on switching, over the displacement field's. A cubic electrode on a perovskite starts from one registry in both polarities, and otherwise each polarity has its own lowest interfaces. A change in their bonding can outweigh the imperfect screening, and reverse the sign. The barriers' changes on switching also miss our mark. Eight are a mean of 0.7 eV (130%) from measured ones, which is worse than guessing no change. SrRuO₃'s screening length on BaTiO₃ is 2.1 and 3.4 times two measured ones. An electrode twice as thick moved two stacks' changes by 0.05 eV (14 and 10%). Faces of nearly the same energy can have very different barriers, and the search can miss a lower one. Between HfO₂, Hf₀.₅Zr₀.₅O₂ and ZrO₂ on one electrode, beyond the usual shift between those films, 30% of the barriers differed by over 0.25 eV (14% of their mean), and the worst by 2.5 eV, which can reverse the change on switching. So such a difference may come from the face that was found, and not from the film or electrode."], "members": [{"member": "1/3 N removed for each outermost cation", "r²SCAN+rVV10": 0.02}, {"member": "no change", "r²SCAN+rVV10": -0.012}, {"member": "1/3 N added for each outermost cation", "r²SCAN+rVV10": 0.004}, {"member": "2/3 N added for each outermost cation"}, {"member": "1 N added for each outermost cation", "r²SCAN+rVV10": 0.022}]}, {"quantity": "the built-in voltage, as the top's electron barrier less the bottom's at no displacement field, in V", "methods_and_checks": ["Each is a shorted, periodic stack at 0 K, relaxed in r²SCAN+rVV10 in VASP from one domain, with interfaces that the learned potential PET-MAD proposed. The other methods are single points on that structure. The electrodes are strained onto the film, by amounts and in cells that can differ between members. An alloy is one ordered arrangement. A stack with an electrode of pure Fe, Co or Ni has collinear spin, and any other has no spin, even if it's magnetic. A barrier is the distance from the Fermi level to the film's band edge, extrapolated to its outermost cations along the straight line of the electrostatic potential at its middle's atoms, whose slope is the field. In a polar (001) fluorite that line is fitted with a tail from each face, which falls to 31% a plane, so its field is the one that the middle would have without the faces' distortions. The four built-in voltages that we checked against measurements were a mean of 1.3 V (about 190%) off, and two had the wrong sign. Faces of nearly the same energy can have very different barriers, and the search can miss a lower one. Between HfO₂, Hf₀.₅Zr₀.₅O₂ and ZrO₂ on one electrode, beyond the usual shift between those films, 30% of the barriers differed by over 0.25 eV (14% of their mean), and the worst by 2.5 eV, which can reverse the change on switching. So such a difference may come from the face that was found, and not from the film or electrode."], "members": [{"member": "1/3 N removed for each outermost cation", "r²SCAN+rVV10": -0.48, "PBEsol": -0.45, "LDA": -0.45, "RPBE": -0.44, "TASK": -0.56}, {"member": "1/3 N added for each outermost cation", "PBEsol": 0.36, "LDA": 0.36, "RPBE": 0.37, "TASK": 0.44}, {"member": "2/3 N added for each outermost cation", "r²SCAN+rVV10": 0.75, "PBEsol": 0.68, "LDA": 0.69, "RPBE": 0.69, "TASK": 0.82}, {"member": "1 N added for each outermost cation", "r²SCAN+rVV10": 0.68, "PBEsol": 0.6, "LDA": 0.61, "RPBE": 0.61, "TASK": 0.78}]}, {"quantity": "the energy polarised upwards less downwards, in J/m²", "methods_and_checks": ["Each is a shorted, periodic stack at 0 K, relaxed in r²SCAN+rVV10 in VASP from one domain, with interfaces that the learned potential PET-MAD proposed. The other methods are single points on that structure. The electrodes are strained onto the film, by amounts and in cells that can differ between members. An alloy is one ordered arrangement. A stack with an electrode of pure Fe, Co or Ni has collinear spin, and any other has no spin, even if it's magnetic. These energies have no measured values to be checked against. Faces of nearly the same energy can have very different barriers, and the search can miss a lower one. Between HfO₂, Hf₀.₅Zr₀.₅O₂ and ZrO₂ on one electrode, beyond the usual shift between those films, 30% of the barriers differed by over 0.25 eV (14% of their mean), and the worst by 2.5 eV, which can reverse the change on switching. So such a difference may come from the face that was found, and not from the film or electrode."], "members": [{"member": "1/3 N removed for each outermost cation", "r²SCAN+rVV10": 0.51, "PBEsol": 0.45, "LDA": 0.44, "RPBE": 0.49}, {"member": "1/3 N added for each outermost cation", "r²SCAN+rVV10": -1.16, "PBEsol": -1.11, "LDA": -1.1, "RPBE": -1.15}, {"member": "2/3 N added for each outermost cation", "r²SCAN+rVV10": -2.04, "PBEsol": -1.9, "LDA": -1.9, "RPBE": -1.84}, {"member": "1 N added for each outermost cation", "r²SCAN+rVV10": -2.74, "PBEsol": -2.53, "LDA": -2.58, "RPBE": -2.38}], "agreement": {"margin": 0.03, "all methods": {"on_each_member's_sign": {"agree": 4, "disagree": 0}, "on_each_pair's_order": {"agree": 6, "disagree": 0}}, "PBEsol against r²SCAN+rVV10": {"on_each_member's_sign": {"agree": 4, "disagree": 0}, "on_each_pair's_order": {"agree": 6, "disagree": 0}, "mean_difference": 0.085, "mean_absolute_difference_as_percent_of_the_mean_size": 7.1, "mean_absolute_difference_in_changes_between_members_as_percent_of_their_mean_size": 8.5}, "LDA against r²SCAN+rVV10": {"on_each_member's_sign": {"agree": 4, "disagree": 0}, "on_each_pair's_order": {"agree": 6, "disagree": 0}, "mean_difference": 0.0725, "mean_absolute_difference_as_percent_of_the_mean_size": 6.7, "mean_absolute_difference_in_changes_between_members_as_percent_of_their_mean_size": 7.2}, "RPBE against r²SCAN+rVV10": {"on_each_member's_sign": {"agree": 4, "disagree": 0}, "on_each_pair's_order": {"agree": 6, "disagree": 0}, "mean_difference": 0.138, "mean_absolute_difference_as_percent_of_the_mean_size": 9.1, "mean_absolute_difference_in_changes_between_members_as_percent_of_their_mean_size": 12.5}}}, {"quantity": "the energy of the change, with the film polarised upwards, in eV for each atom or OH added, removed or replaced, against the gases' molecules", "methods_and_checks": ["Each is a shorted, periodic stack at 0 K, relaxed in r²SCAN+rVV10 in VASP from one domain, with interfaces that the learned potential PET-MAD proposed. The other methods are single points on that structure. The electrodes are strained onto the film, by amounts and in cells that can differ between members. An alloy is one ordered arrangement. A stack with an electrode of pure Fe, Co or Ni has collinear spin, and any other has no spin, even if it's magnetic. These energies have no measured values to be checked against. Faces of nearly the same energy can have very different barriers, and the search can miss a lower one. Between HfO₂, Hf₀.₅Zr₀.₅O₂ and ZrO₂ on one electrode, beyond the usual shift between those films, 30% of the barriers differed by over 0.25 eV (14% of their mean), and the worst by 2.5 eV, which can reverse the change on switching. So such a difference may come from the face that was found, and not from the film or electrode."], "members": [{"member": "1/3 N removed for each outermost cation", "r²SCAN+rVV10": 2.97, "PBEsol": 2.55, "LDA": 2.91, "RPBE": 2.16}, {"member": "1/3 N added for each outermost cation", "r²SCAN+rVV10": -1.21, "PBEsol": -1.17, "LDA": -1.53, "RPBE": -0.55}, {"member": "2/3 N added for each outermost cation", "r²SCAN+rVV10": -1.18, "PBEsol": -1.14, "LDA": -1.5, "RPBE": -0.54}, {"member": "1 N added for each outermost cation", "r²SCAN+rVV10": -1.03, "PBEsol": -1.01, "LDA": -1.37, "RPBE": -0.4}], "agreement": {"margin": 0.05, "all methods": {"on_each_member's_sign": {"agree": 4, "disagree": 0}, "on_each_pair's_order": {"agree": 5, "disagree": 0, "too_close_to_tell": 1}}, "PBEsol against r²SCAN+rVV10": {"on_each_member's_sign": {"agree": 4, "disagree": 0}, "on_each_pair's_order": {"agree": 5, "disagree": 0, "too_close_to_tell": 1}, "mean_difference": -0.08, "mean_absolute_difference_as_percent_of_the_mean_size": 8.1, "mean_absolute_difference_in_changes_between_members_as_percent_of_their_mean_size": 11.0}, "LDA against r²SCAN+rVV10": {"on_each_member's_sign": {"agree": 4, "disagree": 0}, "on_each_pair's_order": {"agree": 5, "disagree": 0, "too_close_to_tell": 1}, "mean_difference": -0.26, "mean_absolute_difference_as_percent_of_the_mean_size": 16.3, "mean_absolute_difference_in_changes_between_members_as_percent_of_their_mean_size": 6.6}, "RPBE against r²SCAN+rVV10": {"on_each_member's_sign": {"agree": 4, "disagree": 0}, "on_each_pair's_order": {"agree": 5, "disagree": 0, "too_close_to_tell": 1}, "mean_difference": 0.28, "mean_absolute_difference_as_percent_of_the_mean_size": 42.9, "mean_absolute_difference_in_changes_between_members_as_percent_of_their_mean_size": 34.8}}}, {"quantity": "the energy of the change, with the film polarised downwards, in eV for each atom or OH added, removed or replaced, against the gases' molecules", "methods_and_checks": ["Each is a shorted, periodic stack at 0 K, relaxed in r²SCAN+rVV10 in VASP from one domain, with interfaces that the learned potential PET-MAD proposed. The other methods are single points on that structure. The electrodes are strained onto the film, by amounts and in cells that can differ between members. An alloy is one ordered arrangement. A stack with an electrode of pure Fe, Co or Ni has collinear spin, and any other has no spin, even if it's magnetic. These energies have no measured values to be checked against. Faces of nearly the same energy can have very different barriers, and the search can miss a lower one. Between HfO₂, Hf₀.₅Zr₀.₅O₂ and ZrO₂ on one electrode, beyond the usual shift between those films, 30% of the barriers differed by over 0.25 eV (14% of their mean), and the worst by 2.5 eV, which can reverse the change on switching. So such a difference may come from the face that was found, and not from the film or electrode."], "members": [{"member": "1/3 N removed for each outermost cation", "r²SCAN+rVV10": 2.09, "PBEsol": 1.77, "LDA": 2.16, "RPBE": 1.31}, {"member": "1/3 N added for each outermost cation", "r²SCAN+rVV10": 0.79, "PBEsol": 0.76, "LDA": 0.37, "RPBE": 1.43}, {"member": "2/3 N added for each outermost cation", "r²SCAN+rVV10": 0.57, "PBEsol": 0.5, "LDA": 0.14, "RPBE": 1.05}, {"member": "1 N added for each outermost cation", "r²SCAN+rVV10": 0.54, "PBEsol": 0.45, "LDA": 0.12, "RPBE": 0.97}], "agreement": {"margin": 0.05, "all methods": {"on_each_member's_sign": {"agree": 4, "disagree": 0}, "on_each_pair's_order": {"agree": 4, "disagree": 1, "too_close_to_tell": 1}}, "PBEsol against r²SCAN+rVV10": {"on_each_member's_sign": {"agree": 4, "disagree": 0}, "on_each_pair's_order": {"agree": 5, "disagree": 0, "too_close_to_tell": 1}, "mean_difference": -0.127, "mean_absolute_difference_as_percent_of_the_mean_size": 12.8, "mean_absolute_difference_in_changes_between_members_as_percent_of_their_mean_size": 18.3}, "LDA against r²SCAN+rVV10": {"on_each_member's_sign": {"agree": 4, "disagree": 0}, "on_each_pair's_order": {"agree": 5, "disagree": 0, "too_close_to_tell": 1}, "mean_difference": -0.3, "mean_absolute_difference_as_percent_of_the_mean_size": 33.6, "mean_absolute_difference_in_changes_between_members_as_percent_of_their_mean_size": 30.8}, "RPBE against r²SCAN+rVV10": {"on_each_member's_sign": {"agree": 4, "disagree": 0}, "on_each_pair's_order": {"agree": 4, "disagree": 1, "too_close_to_tell": 1}, "mean_difference": 0.193, "mean_absolute_difference_as_percent_of_the_mean_size": 58.4, "mean_absolute_difference_in_changes_between_members_as_percent_of_their_mean_size": 88.5}}}]}